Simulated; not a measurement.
{"formula": "TaNi9In2", "space_group": "P4/mmm", "property": "relaxed structure and formation energy", "method": {"name": "r²SCAN", "program": "dft", "known_error": "On magnetic metals in our tests, it missed measured formation enthalpies by 0.08 eV per atom and volumes by 2% on average. Its competing phases and elements may have used any of our builds. Put on one zero, their energies agreed within 0.13 meV per atom in nine of ten, but about one magnetic run in fifty ended in another state."}, "notes": ["A learned potential took the relaxation's first steps, and DFT finished it. No distortion of lower symmetry was looked for, except any that an order of spins or orbitals brings, so the crystal may be unstable against one.", "The values with spin–orbit coupling rest on a further run, with no atom moved and the spins started along c. All the others leave it out.", "The hull is built from a list of measured and predicted phases of these elements, in the same method. Most of those were relaxed by a learned potential and then loosely by DFT, which in a few left the potential's cell as it was.", "In our tests the cohesive energies of 22 transition metals missed by 0.4 eV per atom on average, and a compound carries its elements' errors in proportion.", "The states at the Fermi level are averaged over about 0.1 eV.", "A label such as Ni1 counts that element's sites, in the structure's order.", "The formation energy is relative to bcc Ta, ferromagnetic fcc Ni and tetragonal In.", "Our list of phases has no other structure of this formula, so none was compared."], "caution": "Some of these results are doubtful; see the notes after them.", "values": {"formation_energy_eV_per_atom": -0.174, "energy_above_hull_meV_per_atom": 23, "cohesive_energy_eV_per_atom": 4.73, "band_gap_eV": 0.0, "states_at_fermi_level_per_eV_per_atom": 0.55, "unenhanced_sommerfeld_coefficient_mJ_per_K2_per_mol_of_atoms": 1.29, "density_g_per_cm3": 10.5, "volume_Å3_per_atom": 12.38, "magnetic_order": "ferromagnetic", "kind_of_order_is_decided_in_this_method": false, "net_moment_μB_per_formula_unit": 0.72, "formation_energy_with_spin_orbit_eV_per_atom": -0.177, "band_gap_with_spin_orbit_eV": 0.0, "states_at_fermi_level_with_spin_orbit_per_eV_per_atom": 0.55, "dimensions_of_bonding": 3, "is_polar": false, "nearest_neighbours_Å": {"Ni–Ni": 2.54, "Ta–Ni": 2.54, "Ni–In": 2.6}, "neighbours": {"Ta": "12 Ni (8 at 2.54 and 4 at 2.60 Å) [cuboctahedron]", "Ni1": "8 Ni at 2.54 Å and 4 Ta at 2.60 Å [cuboctahedron]", "Ni2": "8 Ni (4 at 2.60 and 4 at 2.61 Å) and 4 In at 2.61 Å [cuboctahedron]", "Ni3": "4 In at 2.60 Å and 8 Ni (4 at 2.61 and 4 at 2.64 Å) [cuboctahedron]", "Ni4": "2 Ta at 2.54 Å, 8 Ni (2 at 2.54, 4 at 2.60 and 2 at 2.64 Å) and 2 In at 2.64 Å [cuboctahedron]", "In": "12 Ni (4 at 2.60, 4 at 2.61 and 4 at 2.64 Å) [cuboctahedron]"}, "shortest_distances_of_other_pairs_Å": {"Ta–In": 3.65, "Ta–Ta": 3.67, "In–In": 3.67}, "lowest_mixture_of_other_formulas": [{"formula": "TaNi6In", "space_group": "P4/mmm", "share_of_atoms": 0.667, "formation_energy_eV_per_atom": -0.239, "structure_is_by_analogy": true}, {"formula": "NiIn", "space_group": "P6/mmm", "share_of_atoms": 0.167, "formation_energy_eV_per_atom": -0.222, "structure_is_from": "the Materials Project"}, {"formula": "Ni", "share_of_atoms": 0.167}], "energy_above_that_mixture_meV_per_atom": 23}, "structure": {"cell": {"a": 3.673, "c": 11.005}, "sites": [["Ta", "1a", 0, 0, 0], ["Ni", "1c", 0.5, 0.5, 0], ["Ni", "2e", 0, 0.5, 0.5], ["Ni", "2h", 0.5, 0.5, 0.3316], ["Ni", "4i", 0, 0.5, 0.1592], ["In", "2g", 0, 0, 0.3321]], "relaxed_in": "r²SCAN", "before_relaxation": {"source": "a calculated one, made by putting other elements into a structure from the Materials Project or the Crystallography Open Database and relaxing it with the learned potential PET-OMat", "space_group": "P4/mmm", "cell": {"a": 3.699, "c": 11.165}, "sites": [["Ta", "1a", 0, 0, 0], ["Ni", "1c", 0.5, 0.5, 0], ["Ni", "2e", 0, 0.5, 0.5], ["Ni", "2h", 0.5, 0.5, 0.3299], ["Ni", "4i", 0, 0.5, 0.159], ["In", "2g", 0, 0, 0.3328]]}}, "notes_on_the_results": {"notes": ["The relaxed crystal is itself among the listed phases, one built by analogy with a form of TaNi₉Al₂.", "The magnetic order is undecided, since the lowest states are too close to rank with confidence. DFT often gives a metal weak moments that the real one lacks, so this one's may not be real."]}, "run_times": {"relaxation_and_ground_state": ["The learned potential PET-OMat, first guess at the structure, which DFT may not use (12 atoms): 9 s on 4 vCPUs (AMD EPYC).", "r²SCAN single point, 4 runs (12 atoms): from 13 s (64 k-points, spin-polarised) to 46 s (288 k-points, spin-polarised, light settings) on 4 vCPUs (AMD EPYC), summing to 95 s.", "r²SCAN single point, 11 runs (spin-polarised): from 16 s (12 atoms, 588 k-points) to 94 s (48 atoms, 72 k-points, light settings) on 16 vCPUs (AMD EPYC), summing to 8.2 min.", "r²SCAN relaxation (12 atoms, 256 k-points, spin-polarised, 5 steps): 22 s on 16 vCPUs (AMD EPYC).", "r²SCAN single point with band energies (12 atoms, 784 k-points, bands at 149 k-points, spin-polarised): 24 s on 16 vCPUs (AMD EPYC).", "r²SCAN single point with density of states (12 atoms, 128 k-points, 1,024-point k-mesh for the density of states, spin-polarised): 15 s on 16 vCPUs (AMD EPYC).", "r²SCAN+SOC single point with density of states (12 atoms, 128 k-points, 1,024-point k-mesh for the density of states): 30 s on 16 vCPUs (AMD EPYC).", "Together these used 2.7 vCPU-hours."]}}